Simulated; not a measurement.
{"formula": "Mg4TeSe2S", "space_group": "P-4m2", "property": "quasiparticle band gap", "method": {"name": "G₀W₀ from r²SCAN, without phonons or spin–orbit coupling, but for the values that name the coupling", "program": "dft", "known_error": "In our tests on 16 semiconductors with heavy atoms, none an oxide, G₀W₀ from r²SCAN missed the measured band gap by 0.2 eV on average without spin–orbit coupling, and by 0.13 with it."}, "notes": ["For the gap with spin–orbit coupling, each band edge is moved as the coupling moves it in r²SCAN.", "Excitons absorb light below this gap: by some tens of meV in a covalent semiconductor, by up to several tenths of an eV in an oxide, and by 1 to 4 eV where molecular ions or separate groups, such as NO₂⁻ or VO₄³⁻, hold them.", "The DFT code gives the quasiparticle levels, and our own scripts extrapolate them in plane waves and k-points and interpolate them onto a denser mesh of k-points."], "values": {"band_gap_eV": 3.79, "gap_type": "indirect", "valence_top_at": "X", "conduction_bottom_at": "Γ", "least_direct_gap_eV": 3.99, "least_direct_gap_at": "Γ", "numerical_error_eV": 0.06, "quasiparticle_weight_at_valence_top": 0.79, "quasiparticle_weight_at_conduction_bottom": 0.82, "gap_between_the_same_states_in_r²SCAN_eV": 2.6, "gap_between_the_same_states_with_bare_exchange_eV": 8.2, "band_gap_with_spin_orbit_eV": 3.75, "gap_type_with_spin_orbit": "direct, or nearly so", "valence_top_with_spin_orbit_at": "Γ", "least_direct_gap_with_spin_orbit_eV": 3.75}, "structure": {"cell": {"a": 4.259, "c": 11.794}, "sites": [["Mg", "2g", 0, 0.5, 0.1467], ["Mg", "2g", 0, 0.5, 0.6077], ["Te", "1a", 0, 0, 0], ["Se", "2f", 0.5, 0.5, 0.2702], ["S", "1d", 0, 0, 0.5]], "relaxed_in": "r²SCAN+rVV10", "starting_structure": "a calculated one, made by putting other elements into a structure from the Materials Project or the Crystallography Open Database and relaxing it with the learned potential PET-OMat"}, "ground_state": {"method": "r²SCAN+rVV10", "program": "dft", "energy_above_hull_meV_per_atom": 48, "band_gap_eV": 2.55, "band_gap_with_spin_orbit_eV": 2.5, "magnetic_order": "none"}, "notes_on_the_results": {"notes": ["G₀W₀ starts from r²SCAN without rVV10, whose gap on this structure is 2.60 eV.", "On 36 k-points, with the screening and the empty bands cut off at 100 eV, G₀W₀'s gap is an unconverged 3.65 eV. Extrapolating the mesh, from 16 and 36 points, changes that by +0.02 eV. Extrapolating the basis, by runs with harder PAW files and cutoffs of up to 260 eV on a coarser mesh, and by a remainder that is fitted to higher cutoffs in small cells, changes it by +0.12 eV. The numerical error is about ±0.06 eV, mostly from the basis."]}, "run_times": {"this_property": ["G₀W₀@r²SCAN quasiparticle energies with their ground state, 5 runs (8 atoms): from 12 s (4 k-points, 533 bands, 100 eV screening cutoff) to 56 s (36 k-points, 533 bands, 100 eV screening cutoff) on 4 vCPUs (AMD EPYC), summing to 2.2 min.", "G₀W₀@r²SCAN quasiparticle energies with their ground state (8 atoms, 4 k-points, 2,084 bands, 260 eV screening cutoff): 45 s on 16 vCPUs (AMD EPYC).", "r²SCAN+rVV10 single point with band energies (8 atoms, 50 k-points, bands at 7 k-points): 8 s on 4 vCPUs (AMD EPYC).", "r²SCAN single point, 2 runs (8 atoms): 8 s (50 k-points) and 14 s (196 k-points) on 4 vCPUs (AMD EPYC).", "r²SCAN single point with band energies, 2 runs (8 atoms, 50 k-points): 8 s (bands at 11 k-points) and 14 s (bands at 41 k-points) on 4 vCPUs (AMD EPYC).", "r²SCAN+SOC single point with band energies (8 atoms, 50 k-points, with a search for the band edges over many further k-points): 12 s on 16 vCPUs (AMD EPYC).", "Together these used 27 vCPU-minutes."]}}